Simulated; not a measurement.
{"formula": "BaSn5", "space_group": "Immm", "property": "electric field gradients and quadrupole couplings", "method": {"name": "r²SCAN", "program": "dft", "known_error": "In our tests on 74 crystals, 83 quadrupole couplings of various elements lay typically 10% from the measured ones, and within 25% four times in five, though small ones can be far off."}, "notes": ["The gradients are for atoms at rest. Vzz is the tensor's principal value of largest size. A coupling is the size of eQVzz/h, for the isotope's tabulated quadrupole moment Q (Stone, IAEA, INDC(NDS)-0833, 2021). A site's number counts its element's sites in the structure's order.", "Spin–orbit coupling is left out, which can move the gradients at and beside Sn. In our tests it moved some heavy elements' by next to nothing, and Bi's in Bi₂Se₃ by over half.", "The remaining notes are on the crystal's structure and ground state.", "r²SCAN puts grey tin, the reference for Sn, about 0.1 eV per atom too far below white tin, the metal (against the real difference in Mehl et al., arXiv:2010.07168). So a metal's formation energy can be about 0.1 eV too high for each Sn atom, as our fit to measured intermetallics also finds, with a wide scatter. That changes its energy above the hull only where elemental Sn is a competing phase."], "caution": "Some of these results are doubtful; see the notes after them.", "values": {"sites": {"Ba": {"Vzz_1e21_V_per_m2": -3.71, "asymmetry": 0.53, "Vzz_axis": "along b (towards a neighbouring Sn)", "isotope": "137Ba", "quadrupole_coupling_size_MHz": 21.2, "highest_NQR_line_MHz": 11.1}, "Sn1": {"Vzz_1e21_V_per_m2": -14.2, "asymmetry": 0.25}, "Sn2": {"Vzz_1e21_V_per_m2": -10.3, "asymmetry": 0.8}}}, "structure": {"cell": {"a": 4.538, "b": 7.425, "c": 11.032}, "sites": [["Ba", "2a", 0, 0, 0], ["Sn", "2d", 0.5, 0, 0.5], ["Sn", "8l", 0, 0.1971, 0.3335]], "relaxed_in": "r²SCAN", "starting_structure": "a calculated one from the Alexandria database"}, "ground_state": {"method": "r²SCAN", "program": "dft", "energy_above_hull_meV_per_atom": 61, "magnetic_order": "none"}, "notes_on_the_results": {"notes": ["At Sn1 and Sn2, a coarser mesh of k-points may change the gradient by up to a quarter, or by 0.04 × 10²¹ V/m² where it is small.", "Where the asymmetry is near 1, Vzz's sign and axis say little.", "The remaining notes are on the crystal's structure and ground state.", "Another structure of this formula, one built by analogy with a form of BaGe₅, in space group Imma, lies 13 meV per atom below the crystal."]}, "run_times": {"this_property": ["r²SCAN single point with electric field gradients, 2 runs (6 atoms): 8 s (1,080 k-points) and 15 s (2,304 k-points) on 16 vCPUs (AMD EPYC)."]}}